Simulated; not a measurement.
{"material": "AlN with B on 16.7% of the cation sites, as a (0001) film at -1% biaxial strain", "wanted": "its permittivity, stiffness and piezoelectric constants", "series": ["AlN with 8 X on cation sites, in a cell of 48 formula units, as a film at -1% strain: the element X changes", "AlN with n B on cation sites, in a cell of 48 formula units, as a film at -1% strain: the number n changes", "AlN with 8 B on cation sites, in a cell of 48 formula units, as a film: the strain changes", "Wurtzites with 8 B on cation sites, in a cell of 48 formula units, as a film at -1% strain: the host changes"], "method": "Plane-wave PAW DFT in our DFT code, at 0 K, in a neutral periodic cell of 48 formula units, Al40B8N48, with a smooth cutoff centred at 570 eV (510 in HSE06). Structures were searched with the learned potential PET-MAD, and relaxed on the forces of r²SCAN+rVV10. The cations are in one fixed quasi-random arrangement. The film is a bulk cell with no surfaces, whose plane is held at this strain from the same composition's stress-free wurtzite phase (positive is tensile). Its height is free. Values in r²SCAN, PBEsol and LDA are each relaxed again in that functional, on its own lattice. Gaps are between the last filled and the first empty level on four k-points that include Γ, after a search for lower electronic states, and HSE06's are on the r²SCAN+rVV10 structures. Optical permittivities and Born charges are by perturbation theory, on k-points that our DFT code refines. The ions' harmonic response, the stiffness and the Berry phases are by finite differences on the k-point (¼, ¼, ¼).", "definitions": "Permittivities are relative and at fixed strain, stiffnesses are at fixed field, and piezoelectric constants are the proper ones. All are those of one domain, with no part from moving walls, hopping defects or a change of phase. Axis 3 is c, from a cation to the anion that it bonds along c, and the tensors are averaged about it. d33f = e33/C33 and e31f = e31 − e33·C13/C33 are a clamped film's, kt² = e33²/(e33² + ε₀·ε33·C33), and the sound speed is the longitudinal one at open circuit. Stiffnesses are the slopes of the stress in the strained state, and C13 is that of σ3. The effective polar frequency is that at which one vibration with all the Born charges' strength would give the ions' part of the permittivity. The shifts are means along axis 3, for a field or a strain along it, and linearity is tested only there. Coordinations are Hoppe's effective ones.", "known_errors": ["Mean errors of r²SCAN+rVV10 against measurements at room temperature, with marks that were set beforehand: undoped wurtzites' stiffness, 5% on 15 values (mark 10%); undoped wurtzites' piezoelectric constants, 17% on 6 values (mark 20%); undoped wurtzites' static permittivity, 8% on 5 values (mark 15%); AlScN's stiffness, 5% on 14 values (mark 10%) and 8% on 6 changes with doping (mark 50%); AlScN's piezoelectric constants e, 10% on 11 values (mark 20%) and 22% on 2 changes with doping (mark 50%); AlScN's piezoelectric constants d, 13% on 7 values (mark 30%); d33 in wurtzite alloys other than AlScN, 57% on 4 values (mark 30%), which misses; their gain in d33, 37% on 6 changes with doping (mark 50%); AlN alloys' coupling, 36% on 7 values (mark 30%) and 65% on 2 changes with doping (mark 50%), which misses; AlN alloys' sound speed, 6% on 5 values (mark 7%) and 20% on 3 changes with doping (mark 50%); AlN alloys' static permittivity, 19% on 8 values (mark 20%); wurtzites' optical permittivity, 12% on 11 values (mark 10%) and 37% on 5 changes with doping (mark 50%), which misses.", "For AlN and its alloys alone, the sizes were off by these amounts: static permittivity −35 to +15% (9 values); constants e −13 to +24% (14 values); constants d −22 to +28% (9 values); coupling −4 to +94% (7 values); stiffness −16 to +14% (19 values); optical permittivity −6 to −3% (3 values).", "Most alloys' measured values are films' or resonators', and laboratories differ by up to about half, so that error may not all be the method's. Strained films, GaN's piezoelectric constants and hosts other than AlN, GaN and ZnO weren't checked against measurements.", "Against denser k-meshes, in three alloys, the semilocal permittivities, stiffnesses and e33 moved by 0.2% at most, and the shears' e by under 2%.", "In 8 polar cells VASP, along our DFT code's patterns of shifts, differed on average by 12.6% in the ions' part of ε33, 1.2% in e33 and 0.3% in C33.", "In 12 nitride alloys, the standard deviation between two or three quasi-random arrangements was 0 to 8% in e33, 1 to 12% in d33f and 0 to 5% in ε33."], "doubts": ["Some of these results are doubtful; see the notes after them."], "phases": {"wurtzite": {"static_permittivity_33": {"r²SCAN+rVV10": 10.2, "r²SCAN": 10.4, "PBEsol": 10.46, "LDA": 10.1}, "static_permittivity_11": {"r²SCAN+rVV10": 8.34, "r²SCAN": 8.37, "PBEsol": 8.71, "LDA": 8.47}, "optical_permittivity_33": {"r²SCAN+rVV10": 4.53, "r²SCAN": 4.52, "PBEsol": 4.92, "LDA": 4.81}, "optical_permittivity_11": {"r²SCAN+rVV10": 4.31, "r²SCAN": 4.29, "PBEsol": 4.66, "LDA": 4.57}, "e33_C_per_m2": {"r²SCAN+rVV10": 0.75, "r²SCAN": 0.59, "PBEsol": 1.05, "LDA": 1.16}, "e31_C_per_m2": {"r²SCAN+rVV10": -0.51, "r²SCAN": -0.48, "PBEsol": -0.61, "LDA": -0.64}, "e15_C_per_m2": {"r²SCAN+rVV10": -0.26, "r²SCAN": -0.24, "PBEsol": -0.32, "LDA": -0.34}, "d33f_pm_per_V": {"r²SCAN+rVV10": 1.81, "r²SCAN": 1.45, "PBEsol": 2.62, "LDA": 2.73}, "e31f_C_per_m2": {"r²SCAN+rVV10": -0.73, "r²SCAN": -0.65, "PBEsol": -0.92, "LDA": -0.98}, "thickness_coupling_kt2_percent": {"r²SCAN+rVV10": 1.5, "r²SCAN": 0.9, "PBEsol": 2.9, "LDA": 3.4}, "C33_GPa": {"r²SCAN+rVV10": 417, "r²SCAN": 406, "PBEsol": 401, "LDA": 423}, "C11_GPa": {"r²SCAN+rVV10": 463, "r²SCAN": 461, "PBEsol": 433, "LDA": 453}, "C12_GPa": {"r²SCAN+rVV10": 164, "r²SCAN": 162, "PBEsol": 160, "LDA": 169}, "C13_GPa": {"r²SCAN+rVV10": 122, "r²SCAN": 121, "PBEsol": 119, "LDA": 125}, "C44_GPa": {"r²SCAN+rVV10": 130, "r²SCAN": 131, "PBEsol": 119, "LDA": 124}, "sound_speed_along_c_km_per_s": {"r²SCAN+rVV10": 11.19, "r²SCAN": 11.04, "PBEsol": 11.09, "LDA": 11.29}, "gap_eV": {"r²SCAN+rVV10": 5.14, "r²SCAN": 5.15, "PBEsol": 4.39, "LDA": 4.63, "HSE06": 5.9}, "lattice_constants_A": {"r²SCAN+rVV10": [2.988, 4.871], "r²SCAN": [2.991, 4.877], "PBEsol": [2.995, 4.878], "LDA": [2.972, 4.841]}, "what_explains_them_in_r²SCAN+rVV10": {"c_over_a": 1.63, "mean_u": 0.3791, "least_and_most_buckling_of_a_column_A": [0.51, 0.78], "volume_per_cation_site_A3": 18.83, "density_g_per_cm3": 3.377, "by_element": {"Al": {"coordination": 4.0, "bond_A": 1.867, "bader_charge_e": 2.5, "born_charge_11_33_e": [2.54, 2.7], "shift_against_N_pm_per_MV_per_cm": 0.21, "shift_against_N_pm_per_percent_of_strain": 0.81}, "B": {"coordination": 3.9, "bond_A": 1.639, "bader_charge_e": 2.2, "born_charge_11_33_e": [2.29, 2.35], "shift_against_N_pm_per_MV_per_cm": 0.26, "shift_against_N_pm_per_percent_of_strain": -0.86}, "N": {"coordination": 3.7, "bond_A": 1.804, "bader_charge_e": -2.45, "born_charge_11_33_e": [-2.5, -2.64]}}, "mean_stress_in_the_plane_GPa": -5.4, "effective_polar_frequency_11_33_per_cm": [687, 612], "ions'_part_of_the_permittivity_33": {"linear": 5.67, "between fields of ±1 MV/cm": 5.67}, "with_the_ions_clamped": {"e33_C_per_m2": -0.53, "C33_GPa": 536}, "ions'_part_of_e33_C_per_m2": {"linear": 1.28, "between strains of ±0.5%": 1.24}}}}, "changes": {"from": "AlN with B on 16.7% of the cation sites, as a (0001) film at 0% biaxial strain", "the wurtzite phase's static permittivity along c": {"r²SCAN+rVV10": 0.15, "r²SCAN": 0.28, "PBEsol": -0.04, "LDA": -0.07, "methods_agree_on_the_sign": "no"}, "the wurtzite phase's e33, in C/m²": {"r²SCAN+rVV10": -0.43, "r²SCAN": -0.52, "PBEsol": -0.32, "LDA": -0.29, "methods_agree_on_the_sign": "yes"}, "the wurtzite phase's d33 with its plane clamped, in pm/V": {"r²SCAN+rVV10": -1.12, "r²SCAN": -1.31, "PBEsol": -0.99, "LDA": -0.91, "methods_agree_on_the_sign": "yes"}, "the wurtzite phase's thickness coupling kt², in %": {"r²SCAN+rVV10": -2.2, "r²SCAN": -2.4, "PBEsol": -2.2, "LDA": -2.1, "methods_agree_on_the_sign": "yes"}, "the wurtzite phase's C33, in GPa": {"r²SCAN+rVV10": 13, "r²SCAN": 5, "PBEsol": 21, "LDA": 24, "methods_agree_on_the_sign": "yes"}}, "r²SCAN+rVV10_structure_of_the_wurtzite_phase": {"cell_A": [[8.964, 0.0, 0.0], [0.0, 10.351, 0.0], [0.0, 0.0, 9.742]], "fractional_positions": {"Al": "0.9983 0.9981 0.0010; 0.1684 0.2526 0.0005; 0.9988 0.1718 0.2503; 0.1707 0.4236 0.2538; 0.0048 0.9995 0.5008; 0.1727 0.2498 0.5015; 0.9998 0.1662 0.7514; 0.1748 0.4243 0.7446; 0.9949 0.4983 0.0055; 0.1753 0.7461 0.9988; 0.9968 0.6641 0.2508; 0.1752 0.9116 0.2565; 0.0037 0.5019 0.4962; 0.1799 0.7432 0.4996; 0.0025 0.6661 0.7515; 0.1748 0.9103 0.7438; 0.3390 0.0000 0.0000; 0.4996 0.2504 0.9938; 0.3361 0.1641 0.2546; 0.4993 0.4281 0.2525; 0.4934 0.2544 0.5049; 0.3343 0.1700 0.7453; 0.3380 0.5054 0.9896; 0.5014 0.7483 0.0038; 0.4997 0.9095 0.2497; 0.4919 0.7449 0.4927; 0.4973 0.9131 0.7492; 0.8303 0.2490 0.0058; 0.6633 0.1732 0.2445; 0.6575 0.0032 0.4997; 0.8314 0.2526 0.4949; 0.6624 0.1691 0.7547; 0.8267 0.4157 0.7494; 0.6663 0.4996 0.0050; 0.8238 0.7516 0.0059; 0.8259 0.9155 0.2468; 0.6589 0.5004 0.4937; 0.8298 0.7515 0.4964; 0.6554 0.6605 0.7501; 0.8260 0.9171 0.7552", "B": "0.3354 0.9982 0.5028; 0.5004 0.4236 0.7447; 0.3399 0.6559 0.2529; 0.3384 0.5019 0.4931; 0.3410 0.6630 0.7450; 0.6648 0.0000 0.0029; 0.8332 0.4229 0.2564; 0.6678 0.6599 0.2572", "N": "0.0020 0.9958 0.1937; 0.1707 0.2539 0.1933; 0.0023 0.1691 0.4404; 0.1890 0.4255 0.4486; 0.0003 0.9943 0.6931; 0.1658 0.2536 0.6906; 0.9992 0.1671 0.9440; 0.1665 0.4213 0.9389; 0.9832 0.4910 0.2008; 0.1888 0.7370 0.1965; 0.0030 0.6725 0.4408; 0.1879 0.9206 0.4507; 0.9960 0.4994 0.6871; 0.1886 0.7338 0.6930; 0.9971 0.6700 0.9466; 0.1699 0.9148 0.9371; 0.3359 0.9981 0.1880; 0.4956 0.2604 0.1863; 0.3352 0.1473 0.4488; 0.4777 0.4243 0.4428; 0.3365 0.0021 0.6716; 0.4984 0.2730 0.6973; 0.3324 0.1654 0.9356; 0.5024 0.4177 0.9188; 0.3348 0.5189 0.1855; 0.5006 0.7286 0.2026; 0.3352 0.6445 0.4241; 0.4810 0.9212 0.4442; 0.3514 0.5105 0.6848; 0.4821 0.7409 0.6885; 0.3393 0.6692 0.9143; 0.5180 0.9224 0.9463; 0.6630 0.0025 0.1725; 0.8308 0.2724 0.1983; 0.6601 0.1711 0.4363; 0.8327 0.4204 0.4226; 0.6612 0.0021 0.6884; 0.8310 0.2485 0.6873; 0.6662 0.1487 0.9491; 0.8297 0.4143 0.9390; 0.6817 0.5082 0.2041; 0.8112 0.7404 0.1989; 0.6644 0.6676 0.4222; 0.8292 0.9211 0.4380; 0.6489 0.4910 0.6882; 0.8272 0.7475 0.6897; 0.6647 0.6641 0.9389; 0.8138 0.9250 0.9503"}}, "notes_on_the_results": {"doubts": ["The methods disagree widely on the wurtzite phase's d33 with its plane clamped, in pm/V: from 1.45 to 2.73."]}, "run_times": ["one phase's search with PET-MAD, and its r²SCAN+rVV10 relaxations in our DFT code (96 atoms): 140 s on 4 vCPUs (AMD EPYC).", "one phase's search with PET-MAD, and its r²SCAN+rVV10 relaxations in our DFT code (96 atoms): 214 s on 8 vCPUs (AMD EPYC).", "one phase's r²SCAN+rVV10 relaxations in our DFT code as a clamped film, with starts and steps from PET-MAD (96 atoms): 156 s on 4 vCPUs (AMD EPYC).", "r²SCAN+rVV10 relaxations and responses to fields and strains, for 1 phase, in our DFT code (96 atoms): 656 s on 8 vCPUs (AMD EPYC).", "the phases relaxed again in r²SCAN, in our DFT code, with steps from PET-MAD (96 atoms): 68 s on 4 vCPUs (AMD EPYC).", "r²SCAN relaxations and responses to fields and strains, for 1 phase, in our DFT code (96 atoms): 414 s on 8 vCPUs (AMD EPYC).", "the phases relaxed again in PBEsol, in our DFT code, with steps from PET-MAD (96 atoms): 63 s on 4 vCPUs (AMD EPYC).", "PBEsol relaxations and responses to fields and strains, for 1 phase, in our DFT code (96 atoms): 289 s on 8 vCPUs (AMD EPYC).", "the phases relaxed again in LDA, in our DFT code, with steps from PET-MAD (96 atoms): 63 s on 4 vCPUs (AMD EPYC).", "LDA relaxations and responses to fields and strains, for 1 phase, in our DFT code (96 atoms): 223 s on 8 vCPUs (AMD EPYC).", "HSE06 single points in our DFT code, with a search for lower electronic states (96 atoms): 12 s on one H200."]}